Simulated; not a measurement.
{"formula": "Pd(IO3)2", "space_group": "Pbca", "property": "the gap and the moments in a hybrid functional", "method": {"name": "a hybrid functional, starting from the crystal as relaxed in r²SCAN+rVV10", "program": "dft", "settings": {"hybrid": "r2SCAN0"}, "run_in": "r²SCAN0", "as_run": ["The DFT code calculated the crystal as relaxed in r²SCAN+rVV10, with no atom moved, in r²SCAN0, which has 25% exact exchange at every range, with the rest of exchange and correlation from r²SCAN."], "in_general": "Bands and any moments are made self-consistent in the hybrid from the ground state's magnetic order, with atoms held and without spin–orbit coupling. The less a crystal screens, the more exact exchange it needs. In our tests against 125 nonmagnetic solids' measured gaps, HSE06 was mostly nearer where PBE0 gave under 5 eV, which averaged 0.5 too wide. PBE0 was nearer above. Beyond 6.5 eV both fell short. The DFT code gives the levels and the moments, and our own scripts find the band edges among them."}, "notes": ["The DFT code calculated the crystal as relaxed in r²SCAN+rVV10, with no atom moved, in r²SCAN0, which has 25% exact exchange at every range, with the rest of exchange and correlation from r²SCAN."], "structure": {"cell": {"a": 5.858, "b": 5.947, "c": 14.876}, "sites": [["Pd", "4a", 0, 0, 0], ["I", "8c", 0.0355, 0.076, 0.3482], ["O", "8c", 0.1178, 0.6764, 0.6054], ["O", "8c", 0.1849, -0.0138, 0.4495], ["O", "8c", 0.2429, 0.7216, 0.2853]], "relaxed_in": "r²SCAN+rVV10", "starting_structure": "a measured one from the Crystallography Open Database"}, "values": {"band_gap_by_r²SCAN0_in_eV": 3.91}, "notes_on_the_results": {"notes": ["Band gap (r²SCAN0): 3.91 eV, indirect, from the zone-boundary point k = (0.5, 0.5, 0.5) to a point near k = (0, 0.25, 0). The least direct gap is 4.08 eV, at a point near k = (0, 0.19, 0). r²SCAN+rVV10's own gap is 1.37 eV, and its least direct gap is 1.53 eV. Here k is in the reciprocal axes of the conventional cell."]}, "run_times": {"this_calculation": ["r²SCAN0 single point with band energies (36 atoms, 36 k-points, bands at 7 k-points): 2.6 min on 32 vCPUs (AMD EPYC)."]}}